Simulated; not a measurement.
{"formula": "Sr6In2NF", "space_group": "Fm-3m", "property": "orbital make-up of the electronic states", "method": {"name": "r²SCAN+rVV10, with Löwdin's projections of the states", "program": "our DFT code", "known_error": "In our tests on 61 crystals, our DFT code and VASP agreed within 0.05 eV on a centre and 1 point on a share nine times in ten, but another choice of orbitals often changes a share by 10 to 60% of itself, and typically moves a centre by 0.1 eV, or by 0.3 for an early metal's d and 0.7 for a metal's p."}, "notes": ["Our DFT code projects the states on free atoms' orbitals, made orthogonal by Löwdin's method, and our own script averages over energy, so counts and shares are approximate.", "A shell's centre is the mean energy of the middle 80% of its filled states, over all its element's atoms, and its marks are the means around their 10% and 90% points. Its count includes its share of the bonds, so a formally empty shell has one too.", "What a shell has below the lowest energy that is counted, as in the 2s bands of N, O and F, is left out, so its count can be short.", "Energies are from the Fermi level, and states are counted down to −12 eV, or −17 for In 5s. A shell may have gaps between its marks, so its centre is a mean and needn't be a level. Weight in a distant band can pull a mark far out, and the centre too.", "Densities of states are of both spins, and are converged to about 5%, except beside narrow peaks and in dips. Those at the Fermi level are averaged over about 0.1 eV, so beside a steep edge they take in its tail.", "The rest of the states lies in shells that aren't named, such as most elements' outer s, or in no orbital, as between the atoms. Most metals' empty p shells aren't projected on, so their neighbours' counts and shares take in part of that weight.", "The empty d shell of Sr is projected on for the shares, and not for the counts.", "The d shell of Sr is wide enough to take in part of the neighbours' states, so its weight at the Fermi level can be too high.", "These states are calculated without spin–orbit coupling, which would split In 5p."], "caution": "The crystal's structure or ground state is in some doubt; see the notes after the results.", "values": {"filled_shells": {"In 5s": {"electrons_per_atom": 1.6, "centre_eV": -4.93, "lower_mark_eV": -5.4, "upper_mark_eV": -3.7}, "In 5p": {"electrons_per_atom": 3.5, "centre_eV": -0.78, "lower_mark_eV": -1.7, "upper_mark_eV": -0.2}, "N 2p": {"electrons_per_atom": 4.9, "centre_eV": -2.27, "lower_mark_eV": -2.4, "upper_mark_eV": -1.5}, "F 2p": {"electrons_per_atom": 5.8, "centre_eV": -7.65, "lower_mark_eV": -7.7, "upper_mark_eV": -7.6}}, "states_at_the_fermi_level_per_eV_per_atom": 0.34, "mean_states_per_eV_per_atom_in_ranges_from_the_fermi_level": {"−1.5 to 0 eV": 0.6, "−0.3 to 0 eV": 0.56, "0 to 0.3 eV": 0.47, "0 to 1.5 eV": 0.22}, "shares_at_the_fermi_level_percent": {"Sr 4d": 50, "In 5p": 45, "In 5s": 1, "the rest": 5}, "states_at_the_fermi_level_per_eV_per_atom_of_its_element": {"Sr 4d": 0.28, "In 5s": 0.01, "In 5p": 0.76, "N 2p": 0.009, "F 2p": 0.003}}, "structure": {"cell": {"a": 10.52}, "sites": [["Sr", "24e", 0.2413, 0, 0], ["In", "8c", 0.25, 0.25, 0.25], ["N", "4a", 0, 0, 0], ["F", "4b", 0.5, 0.5, 0.5]], "relaxed_in": "r²SCAN+rVV10", "starting_structure": "a calculated one from the Materials Project"}, "ground_state": {"method": "r²SCAN+rVV10", "program": "our DFT code", "energy_above_hull_meV_per_atom": 0, "magnetic_order": "antiferromagnetic"}, "notes_on_the_results": {"notes": ["Within 1.5 eV of the Fermi level the density of states, per eV and atom and averaged over about 0.1 eV, is highest (0.79) at −0.35 eV. It stays above half of that from −1.43 to −0.03 eV. Within 1.5 eV of the Fermi level it is lowest (0.024) at +0.75 eV.", "The remaining notes are on the crystal's structure and ground state.", "DFT often gives a metal weak moments that the real one lacks, so this one's may not be real.", "In its magnetic order, a distortion strains the crystal by up to 1.9% and shifts atoms by up to 0.03 Å, which is averaged out in the structure that is given."]}, "run_times": {"this_property": ["Our DFT code, r²SCAN+rVV10 single point with density of states, 2 runs (40 atoms, 75 k-points, 324-point k-mesh for the density of states, spin-polarised): 6.0 to 6.3 min each on 16 vCPUs (AMD EPYC).", "Of these, the runs added for the analysis of the shells (methods run: r²SCAN+rVV10) used 1.7 vCPU-hours.", "Of these, the runs added for the analysis of the Fermi level (methods run: r²SCAN+rVV10) used 96 vCPU-minutes.", "A calculation may also rest on runs that weren't added for it."]}}